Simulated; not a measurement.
{"formula": "KSi2P3", "space_group": "C2/c", "property": "point defect", "of": {"defect": "Cr on Si's site", "site": ["Si", "8f", 0.2191, 0.4376, 0.6265]}, "method": {"name": "r²SCAN supercell at one k-point, searched from several starting structures in PBEsol, corrected for its size, and set against HSE06's band edges", "program": "VASP 6.6.1, with our DFT code for the band edges and the permittivity, and pydefect 0.10.1 for the correction", "known_error": "Twenty-nine levels of Ti to Cu, nearly all in tetrahedral semiconductors, were 0.2 eV from measured ones on average, but both in gaps of over 3.5 eV were 0.8 too high; formation energies were 0.5 eV off for Schottky and Frenkel pairs, nearly all in halides, and a like calculation of neutral oxygen vacancies was 0.8 eV off."}, "notes": ["Only the nearest neighbours are listed, so longer bonds may be left out.", "The remaining notes are on the crystal's structure and ground state.", "The gap in r²SCAN is typically 20 to 30% too narrow, by our tests."], "caution": "Some of these results are doubtful; see the notes after them.", "structure": {"cell": {"a": 10.17, "b": 10.169, "c": 21.15, "beta": 96.91}, "sites": [["K", "8f", 0.0791, 0.1877, 0.0678], ["K", "8f", 0.1703, 0.4371, 0.432], ["Si", "4e", 0, 0.0605, 0.25], ["Si", "4e", 0, 0.5643, 0.25], ["Si", "8f", 0.0311, 0.1876, 0.874], ["Si", "8f", 0.2191, 0.4376, 0.6265], ["Si", "8f", 0.2481, 0.1876, 0.75], ["P", "8f", 0.0786, 0.3129, 0.5637], ["P", "8f", 0.1019, 0.4306, 0.185], ["P", "8f", 0.1155, 0.0554, 0.6838], ["P", "8f", 0.1345, 0.1942, 0.3151], ["P", "8f", 0.1487, 0.3197, 0.8162], ["P", "8f", 0.1719, 0.0624, 0.9364]], "relaxed_in": "r²SCAN", "starting_structure": "a measured one from the Crystallography Open Database"}, "values": {"host_band_gap_eV": 1.68, "stable_charges": [1, 0, -1], "further_charges_may_be_stable": true, "transition_levels": [{"charges": "+1/0", "above_valence_band_eV": 0.65, "below_conduction_band_eV": 1.03}, {"charges": "0/-1", "above_valence_band_eV": 1.5, "below_conduction_band_eV": 0.19}], "formation_energy_with_fermi_level_at_valence_band_top_eV": {"+2": 0.94, "+1": 0.86, "0": 1.51, "-1": 3.01}, "formation_energy_with_fermi_level_in_mid_gap_eV": 1.51, "growth_for_these_energies": {"favours_the_defect": "most", "chemical_potentials_from_elements_at_0_K_eV": {"Cr": -0.88, "Si": -0.4}, "in_equilibrium_with": ["solid K₃P₇ (structure by analogy)", "solid K₂SiP₂ from the Materials Project", "solid CrP from the Materials Project"]}, "unpaired_electrons": {"+1": 1, "0": 2, "-1": 3}, "capture_of_a_carrier": {"charge_before": 1, "captures": "electron", "zero_phonon_line_eV": 1.03, "relaxation_energy_eV": 0.22, "mean_phonon_energy_meV": 42, "huang_rhys_factor": 5.3, "classical_barrier_to_nonradiative_capture_eV": 0.74, "emission_peak_if_radiative_eV": 0.81, "emission_width_at_300_K_eV": 0.28}}, "ground_state": {"method": "r²SCAN", "program": "our DFT code", "energy_above_hull_meV_per_atom": 0, "magnetic_order": "none"}, "notes_on_the_results": {"notes": ["Charges from +2 to −2 were calculated, in a supercell of 96 atoms whose images lie 10.2 Å apart. There, at one mean-value k-point, away from Γ, VASP relaxed 28 defect structures with PBEsol, and then, with r²SCAN, the best at each charge that the defect held. A relaxation stops, often at its first step in the second functional, once it is predicted to gain under 4 meV more in the first or 8 meV in the second, and that gain is counted. One that runs out of steps may have up to 50 meV left. The size correction (after Kumagai and Oba) uses a static permittivity of 8.9 to 11.3 by axis. Of three sites it is on the one that is lowest at a charge of +2, by 0.73 and 0.73 eV in PBEsol. Its other charges were started only there, and on another site its levels may differ. Of the five sites that Si has, only three were calculated.", "Aligned by the mean electrostatic potential, HSE06's valence-band top lies 0.31 eV below r²SCAN's, and its conduction-band bottom 0.13 eV above r²SCAN's, whose gap is 1.24 eV with the supercell's settings. Unless it is said below, a deep level stays put while those edges move, so its depth changes by that edge's shift.", "At a charge of +1, with one unpaired electron and 75% of the atoms' spin on one Cr, it has 4 P at 2.19 to 2.28 Å, where Si had 4 P at 2.23 to 2.26 Å. At a charge of 0, with two unpaired electrons and 87% of the atoms' spin on one Cr, it has 4 P at 2.25 to 2.29 Å, where Si had 4 P at 2.23 to 2.26 Å. At a charge of −1, with three unpaired electrons and 88% of the atoms' spin on one Cr, it has 4 P at 2.30 Å, where Si had 4 P at 2.23 to 2.26 Å.", "At a charge of +1 the defect can capture an electron from the conduction-band bottom, which frees 1.03 eV. The atoms then move, by 1.7 amu^½ Å in mass-weighted distance, and give 0.22 eV to phonons, so the emission peaks at 0.81 eV. Of that relaxation, 0.05 eV is the correction for the cell's size, mostly for the ions' polarisation beyond it. The motion and its forces are only those within the cell. By the forces that set off that motion, the phonons' mean energy is 42 meV, and so the Huang–Rhys factor is 5.3. That makes the band 0.23 eV wide at half its height in the cold, and 0.28 eV at 300 K. The two states' parabolas cross 0.74 eV up, which is the classical barrier to capture without light. Any error in HSE06's gap passes into these energies. Stiff modes rule the phonons' mean energy, so the Huang–Rhys factor is a lower bound. This isn't the light of a transition within Cr's own d or f shells, which wasn't calculated. In our tests in GaN, this method's emission peaks were 0.15 to 0.9 eV too low.", "Where Cr has a partly filled d or f shell, its levels are less sure, since r²SCAN misplaces such a shell. At a charge of +2 a state with two unpaired electrons lay lowest in PBEsol, but had some of its charge in a band. So the one that was kept, with no unpaired electrons, may be an excited state, and that charge more stable than it seems. At a charge of −2 a state with four unpaired electrons lay lowest in PBEsol, but had some of its charge in a band. So the one that was kept, with no unpaired electrons, may be an excited state, and that charge more stable than it seems.", "With the Fermi level at the valence-band top, the formation energy is 6.02 eV at a charge of −2. By these runs that charge is never stable, and in a larger cell the defect may not keep it."]}, "run_times": {"this_property": ["Our DFT code, r²SCAN single point (48 atoms, 15 k-points): 9 s on 16 vCPUs (AMD EPYC).", "Our DFT code, HSE06 single point with band energies (48 atoms, 9 k-points, bands at 1 k-point): 3.2 min on 32 vCPUs (Intel Xeon).", "Our DFT code, r²SCAN single point with band energies (48 atoms, 18 k-points, bands at 4 k-points): 28 s on 4 vCPUs (Intel Xeon 6975P-C).", "Our DFT code, r²SCAN DFPT Γ-point phonons, permittivity and Born charges with their ground state (48 atoms, 24 k-points, further k-points of its own for the field's response): 5.1 min on 16 vCPUs (AMD EPYC).", "pydefect, finite-size charge corrections, 28 runs: 2 to 4 s each on 4 vCPUs, summing to 64 s.", "Its runs, timed or not, include those on the perfect crystal, and any on an element, but not those behind its hull of competing phases."]}}